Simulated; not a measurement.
{"material": "amorphous Sn₀.₇La₀.₃O₁.₈₅ on InAs", "family": "amorphous insulators on silicon, germanium and other cubic channels", "design": {"channel": "InAs", "host": "Sn", "guest": "La", "share": 0.3, "nitrogen": 0}, "what": "one periodic stack of amorphous Sn₀.₇La₀.₃O₁.₈₅ and InAs(001), with two interfaces", "formula": "In48La16Sn38As40O112", "method": "A stack is periodic, with two abrupt interfaces on InAs(001), and has no native oxide, interlayer, hydrogen or fixed charge. Both of the channel's faces end in In. The insulator has just enough extra anions to take the electrons of the faces' cut bonds. The insulator was melted and quenched between the faces by the learned potential PET-MAD, with every mass set to 25 u, under restraints that keep the channel whole, its back bonds free of anions, the anions apart and the film unpolarised. Then r²SCAN relaxed it for up to about eight steps at one k-point, with the channel's inner planes held, and lined up the two sides by the potentials at their atoms. The insulator's edges are medians over 6 cells of the glass alone, which PET-MAD quenched and r²SCAN relaxed. They are from PBE0 with 1/ε∞ of exact exchange, in one snapshot of PET-MAD's zero-point and 300 K vibrations. The channel's edges are HSE06's at r²SCAN's lattice, with the valence edge raised as spin–orbit coupling raises r²SCAN's. The code is our DFT code, but for the channel's lattice and spin–orbit shift and the glass's ε∞, which are VASP's.", "check_against_measurements": {"summary": "This method failed its check, against internal photoemission from one group on 12 channels and photoemission from seven groups on silicon. Between channels, a change in the insulator's conduction edge over the channel's valence edge was 0.68 eV off (root mean square), where 0.5 was allowed and predicting no change gives 0.70. A change of insulator was 0.69 eV off for electrons, against 0.64, and 0.87 for holes, against 0.92. Without silica, both were about twice as far off as predicting no change. Against internal photoemission, the conduction edges of insulators other than silica lay 0.5 eV too low on silicon, on average, and 0.5 eV too high on germanium. Barriers for holes were 0.7 eV too high on average, and Al₂O₃'s and HfO₂'s on silicon 0.9 to 2.3 eV too high. Nine of the alloy channels weren't compared, SiGe among them. The channel's gap, which the barrier for electrons subtracts, is unchecked, as are the density, the permittivity and the bonds.", "properties": {}}, "caveats": ["The potential feels no long-range field, and it sets where the ions near the interface end up, and so the interface's dipole. Melting eight pairs again in r²SCAN moved their mean barriers by up to 0.7 eV, and the standard errors leave that out.", "A stack has a gap if r²SCAN gives it over 0.3 eV at its one k-point. The others are averaged in, and the mean is unsound if they are the majority.", "By our own rule, a cell is partly crystallised if its cations' strongest Bragg peak is over half a perfect crystal's. Glassy ones have 0.15 to 0.4 of it, and some lie between.", "The hybrid's gaps of these glasses can miss those of real films by about 2 eV either way. Silica's is 9.9 eV against a measured 8.9 (Afanas'ev and Stesmans, 2000)."], "this_stack": {"electron_barrier_ev": 0.473, "hole_barrier_ev": 3.137, "r2scan_gap_at_one_k_point_ev": 0.792}, "mean_of_all_stacks": {"electron_barrier_ev": 0.763, "hole_barrier_ev": 2.848, "percent_with_a_gap": 70.0}, "partly_crystallised": false, "strongest_bragg_peak_of_the_cations": 0.229, "mean_atom_of_the_channel_faces": {"bonds_to_insulator_anions": 2.625, "bonds_to_insulator_cations": 0.125, "bonds_along_the_face": 0.0, "share_with_under_four_bonds": 0.062}, "largest_force_left_ev_angstrom": 0.109, "quench_ps": 14.1, "structure_from_learned_potential": {"lattice_angstrom": [[12.219, 0.0, 0.0], [0.0, 12.219, 0.0], [0.0, 0.0, 33.38]], "sites_fractional": [["In", 0.9609, 0.9986, 0.4507], ["In", 0.2833, 0.2828, 0.4527], ["In", 0.0013, 0.4829, 0.4618], ["In", 0.1905, 0.7866, 0.4766], ["In", 0.5344, 0.0007, 0.4497], ["In", 0.711, 0.2622, 0.4647], ["In", 0.4953, 0.5658, 0.466], ["In", 0.7806, 0.7403, 0.4681], ["As", 0.1308, 0.3782, 0.4114], ["As", 0.3883, 0.1257, 0.4121], ["As", 0.1132, 0.8849, 0.4126], ["As", 0.3622, 0.6614, 0.415], ["As", 0.6023, 0.3948, 0.4163], ["As", 0.8538, 0.1489, 0.4138], ["As", 0.6528, 0.86, 0.4106], ["As", 0.8889, 0.6211, 0.4138], ["In", 0.0004, 0.2505, 0.3667], ["In", 0.2528, 0.0032, 0.3672], ["In", 0.0012, 0.7489, 0.366], ["In", 0.2626, 0.5146, 0.3683], ["In", 0.5069, 0.2579, 0.3659], ["In", 0.7536, 0.0039, 0.3657], ["In", 0.5051, 0.7506, 0.3669], ["In", 0.7483, 0.5, 0.3696], ["As", 0.125, 0.125, 0.3203], ["As", 0.375, 0.375, 0.3203], ["As", 0.125, 0.625, 0.3203], ["As", 0.375, 0.875, 0.3203], ["As", 0.625, 0.125, 0.3203], ["As", 0.875, 0.375, 0.3203], ["As", 0.625, 0.625, 0.3203], ["As", 0.875, 0.875, 0.3203], ["In", 0.0, 0.0, 0.2745], ["In", 0.25, 0.25, 0.2745], ["In", 0.0, 0.5, 0.2745], ["In", 0.25, 0.75, 0.2745], ["In", 0.5, 0.0, 0.2745], ["In", 0.75, 0.25, 0.2745], ["In", 0.5, 0.5, 0.2745], ["In", 0.75, 0.75, 0.2745], ["As", 0.125, 0.375, 0.2288], ["As", 0.375, 0.125, 0.2288], ["As", 0.125, 0.875, 0.2288], ["As", 0.375, 0.625, 0.2288], ["As", 0.625, 0.375, 0.2288], ["As", 0.875, 0.125, 0.2288], ["As", 0.625, 0.875, 0.2288], ["As", 0.875, 0.625, 0.2288], ["In", 0.0, 0.25, 0.183], ["In", 0.25, 0.0, 0.183], ["In", 0.0, 0.75, 0.183], ["In", 0.25, 0.5, 0.183], ["In", 0.5, 0.25, 0.183], ["In", 0.75, 0.0, 0.183], ["In", 0.5, 0.75, 0.183], ["In", 0.75, 0.5, 0.183], ["As", 0.125, 0.125, 0.1373], ["As", 0.375, 0.375, 0.1373], ["As", 0.125, 0.625, 0.1373], ["As", 0.375, 0.875, 0.1373], ["As", 0.625, 0.125, 0.1373], ["As", 0.875, 0.375, 0.1373], ["As", 0.625, 0.625, 0.1373], ["As", 0.875, 0.875, 0.1373], ["In", 0.9916, 0.005, 0.0921], ["In", 0.2453, 0.2544, 0.0895], ["In", 0.0048, 0.4955, 0.0897], ["In", 0.2492, 0.7524, 0.092], ["In", 0.5028, 0.9932, 0.0883], ["In", 0.7542, 0.2459, 0.0911], ["In", 0.5017, 0.4994, 0.092], ["In", 0.7506, 0.7482, 0.0891], ["As", 0.1214, 0.3714, 0.0408], ["As", 0.3683, 0.1179, 0.0465], ["As", 0.1054, 0.8663, 0.0491], ["As", 0.3777, 0.627, 0.0483], ["As", 0.6343, 0.3785, 0.0475], ["As", 0.8734, 0.1245, 0.0415], ["As", 0.6307, 0.8673, 0.0393], ["As", 0.8719, 0.6159, 0.0428], ["In", 0.9976, 0.2318, 0.9882], ["In", 0.1969, 0.0166, 0.0058], ["In", 0.0123, 0.7205, 0.9987], ["In", 0.2471, 0.5143, 0.0017], ["In", 0.5132, 0.2676, 0.9982], ["In", 0.7405, 0.0172, 0.9916], ["In", 0.4971, 0.7392, 0.9959], ["In", 0.7599, 0.4826, 0.9939], ["O", 0.4574, 0.0857, 0.6465], ["Sn", 0.1702, 0.5574, 0.6994], ["O", 0.6581, 0.6068, 0.4842], ["O", 0.4781, 0.9632, 0.5638], ["La", 0.5872, 0.8382, 0.7689], ["Sn", 0.1894, 0.5125, 0.8875], ["O", 0.6825, 0.0167, 0.7673], ["O", 0.4676, 0.1253, 0.767], ["La", 0.7723, 0.7226, 0.9244], ["O", 0.1759, 0.4333, 0.6613], ["O", 0.2637, 0.1972, 0.5884], ["O", 0.6234, 0.1228, 0.862], ["O", 0.3107, 0.8599, 0.8644], ["O", 0.4205, 0.6622, 0.9449], ["Sn", 0.2543, 0.5497, 0.523], ["O", 0.4087, 0.3057, 0.8128], ["O", 0.2169, 0.6809, 0.7422], ["Sn", 0.9619, 0.9275, 0.5388], ["O", 0.409, 0.4097, 0.978], ["O", 0.0141, 0.7828, 0.7415], ["O", 0.836, 0.2647, 0.9017], ["O", 0.8777, 0.7985, 0.6705], ["Sn", 0.8741, 0.8611, 0.7345], ["Sn", 0.504, 0.5067, 0.9452], ["Sn", 0.6145, 0.6158, 0.5936], ["O", 0.2918, 0.8095, 0.6748], ["Sn", 0.289, 0.1435, 0.6474], ["O", 0.863, 0.6327, 0.5149], ["Sn", 0.6162, 0.3524, 0.5739], ["O", 0.5143, 0.4941, 0.5757], ["O", 0.1567, 0.1663, 0.9815], ["La", 0.3769, 0.4534, 0.628], ["O", 0.0325, 0.5465, 0.9022], ["O", 0.8892, 0.3657, 0.9777], ["O", 0.1651, 0.6607, 0.9833], ["O", 0.4126, 0.1816, 0.9573], ["Sn", 0.3776, 0.0067, 0.8616], ["O", 0.9319, 0.964, 0.7845], ["O", 0.13, 0.1748, 0.6561], ["O", 0.12, 0.5367, 0.8261], ["O", 0.8131, 0.6557, 0.8578], ["O", 0.8998, 0.1795, 0.8333], ["O", 0.6919, 0.1414, 0.6641], ["Sn", 0.978, 0.1672, 0.8878], ["O", 0.8247, 0.8993, 0.9578], ["Sn", 0.3304, 0.301, 0.5469], ["O", 0.8492, 0.4023, 0.478], ["O", 0.4001, 0.6416, 0.5159], ["O", 0.9566, 0.3522, 0.785], ["O", 0.5714, 0.286, 0.7128], ["O", 0.7672, 0.8877, 0.8671], ["O", 0.6015, 0.806, 0.9061], ["O", 0.7605, 0.5882, 0.7367], ["Sn", 0.018, 0.6447, 0.5413], ["O", 0.2823, 0.9914, 0.6179], ["O", 0.476, 0.9909, 0.9119], ["La", 0.2428, 0.777, 0.939], ["O", 0.1942, 0.924, 0.7589], ["O", 0.9566, 0.098, 0.9421], ["O", 0.6006, 0.6566, 0.8129], ["O", 0.9234, 0.5037, 0.6522], ["La", 0.1995, 0.7564, 0.8144], ["O", 0.7347, 0.6804, 0.6307], ["O", 0.337, 0.4112, 0.495], ["O", 0.5895, 0.7501, 0.562], ["O", 0.3347, 0.1533, 0.8825], ["O", 0.5347, 0.8784, 0.4953], ["O", 0.4983, 0.5205, 0.8859], ["Sn", 0.8985, 0.8751, 0.8332], ["Sn", 0.113, 0.422, 0.7821], ["O", 0.6059, 0.3354, 0.9463], ["O", 0.5221, 0.6003, 0.6461], ["La", 0.0086, 0.3408, 0.6678], ["O", 0.9054, 0.4316, 0.8592], ["O", 0.3669, 0.6526, 0.8074], ["O", 0.8019, 0.7938, 0.7874], ["O", 0.1159, 0.1724, 0.8531], ["Sn", 0.8095, 0.3206, 0.8294], ["Sn", 0.8736, 0.4675, 0.7507], ["O", 0.3853, 0.2818, 0.662], ["O", 0.337, 0.5788, 0.6863], ["O", 0.2743, 0.1951, 0.5063], ["Sn", 0.9639, 0.5915, 0.8489], ["O", 0.6969, 0.0749, 0.9296], ["Sn", 0.0167, 0.0685, 0.6782], ["La", 0.2214, 0.0395, 0.5462], ["Sn", 0.9234, 0.6596, 0.6456], ["Sn", 0.4304, 0.7199, 0.6733], ["O", 0.2717, 0.442, 0.5697], ["O", 0.7122, 0.8426, 0.7149], ["O", 0.2891, 0.0694, 0.8113], ["O", 0.8419, 0.8966, 0.4938], ["O", 0.0388, 0.7906, 0.5136], ["O", 0.0397, 0.4755, 0.729], ["O", 0.9745, 0.7162, 0.593], ["La", 0.5444, 0.4391, 0.8243], ["O", 0.5224, 0.9582, 0.8333], ["O", 0.3798, 0.8852, 0.979], ["O", 0.1363, 0.9346, 0.9513], ["Sn", 0.6747, 0.2308, 0.9077], ["La", 0.1747, 0.8035, 0.6123], ["O", 0.7059, 0.9505, 0.6159], ["O", 0.4235, 0.888, 0.7484], ["O", 0.658, 0.3619, 0.5151], ["Sn", 0.7133, 0.8306, 0.6558], ["Sn", 0.3367, 0.0169, 0.7549], ["O", 0.9203, 0.5869, 0.7903], ["O", 0.5362, 0.8426, 0.6566], ["O", 0.4973, 0.6854, 0.7267], ["Sn", 0.6321, 0.9639, 0.8884], ["O", 0.0802, 0.9415, 0.5793], ["O", 0.2501, 0.6603, 0.8797], ["Sn", 0.7832, 0.0997, 0.6147], ["O", 0.015, 0.755, 0.841], ["La", 0.6602, 0.9867, 0.5371], ["O", 0.2473, 0.3702, 0.8695], ["La", 0.6345, 0.4715, 0.702], ["Sn", 0.2706, 0.2351, 0.8359], ["Sn", 0.7571, 0.6334, 0.7993], ["O", 0.6223, 0.5959, 0.9715], ["O", 0.2967, 0.1219, 0.7116], ["O", 0.2927, 0.8656, 0.5184], ["O", 0.9796, 0.9786, 0.8745], ["O", 0.2283, 0.4651, 0.9419], ["Sn", 0.4404, 0.7994, 0.538], ["O", 0.5988, 0.3652, 0.6358], ["Sn", 0.4528, 0.0296, 0.9711], ["La", 0.0464, 0.1196, 0.7889], ["O", 0.1785, 0.6544, 0.5622], ["La", 0.3855, 0.2926, 0.7414], ["O", 0.9924, 0.1797, 0.7232], ["O", 0.9161, 0.1587, 0.6411], ["O", 0.6866, 0.1922, 0.5799], ["La", 0.4646, 0.707, 0.8701], ["O", 0.8771, 0.0006, 0.7019], ["O", 0.7443, 0.455, 0.7967], ["O", 0.0935, 0.683, 0.6691], ["Sn", 0.598, 0.1122, 0.8026], ["O", 0.5838, 0.0937, 0.9976], ["O", 0.2513, 0.4707, 0.7494], ["O", 0.4858, 0.468, 0.7523], ["O", 0.188, 0.2757, 0.7837], ["O", 0.668, 0.3405, 0.8621], ["La", 0.2574, 0.2739, 0.9378], ["O", 0.7024, 0.239, 0.7895], ["O", 0.8161, 0.5353, 0.9361], ["O", 0.6396, 0.1085, 0.4834], ["Sn", 0.3763, 0.5935, 0.7524], ["Sn", 0.9758, 0.9338, 0.9343], ["O", 0.8138, 0.363, 0.7107], ["O", 0.8472, 0.0258, 0.5632], ["Sn", 0.919, 0.4137, 0.9206], ["O", 0.9815, 0.7674, 0.9378], ["O", 0.1815, 0.6191, 0.4755], ["O", 0.05, 0.0268, 0.5029], ["O", 0.0989, 0.9288, 0.6716], ["Sn", 0.4389, 0.9358, 0.6199], ["O", 0.4702, 0.2772, 0.5742], ["Sn", 0.5485, 0.22, 0.6584], ["O", 0.3776, 0.7857, 0.5988], ["O", 0.7279, 0.498, 0.5728], ["Sn", 0.1529, 0.8207, 0.7131], ["La", 0.7756, 0.1654, 0.7271], ["O", 0.0432, 0.2986, 0.9218], ["Sn", 0.759, 0.4997, 0.5128], ["O", 0.0583, 0.496, 0.5211]]}, "structure_after_r2scan": {"lattice_angstrom": [[12.219, 0.0, 0.0], [0.0, 12.219, 0.0], [0.0, 0.0, 33.38]], "sites_fractional": [["In", 0.9921, 0.023, 0.4431], ["In", 0.2722, 0.2787, 0.452], ["In", 0.992, 0.4761, 0.4625], ["In", 0.1781, 0.7851, 0.4789], ["In", 0.5301, 0.9963, 0.4489], ["In", 0.7049, 0.2542, 0.4657], ["In", 0.4877, 0.5589, 0.466], ["In", 0.7682, 0.7319, 0.4716], ["As", 0.1245, 0.3791, 0.4109], ["As", 0.3854, 0.1265, 0.4132], ["As", 0.1232, 0.8824, 0.4117], ["As", 0.3594, 0.6605, 0.4151], ["As", 0.6008, 0.3914, 0.4169], ["As", 0.8516, 0.1506, 0.4128], ["As", 0.6513, 0.8567, 0.4112], ["As", 0.8829, 0.6207, 0.4163], ["In", 0.9993, 0.251, 0.3655], ["In", 0.257, 0.0055, 0.3658], ["In", 0.9971, 0.7462, 0.3667], ["In", 0.2621, 0.5138, 0.3683], ["In", 0.5055, 0.2565, 0.3659], ["In", 0.7518, 0.0003, 0.3659], ["In", 0.5035, 0.7488, 0.3671], ["In", 0.7464, 0.4991, 0.3699], ["As", 0.125, 0.125, 0.3203], ["As", 0.375, 0.375, 0.3203], ["As", 0.125, 0.625, 0.3203], ["As", 0.375, 0.875, 0.3203], ["As", 0.625, 0.125, 0.3203], ["As", 0.875, 0.375, 0.3203], ["As", 0.625, 0.625, 0.3203], ["As", 0.875, 0.875, 0.3203], ["In", 0.0, 0.0, 0.2745], ["In", 0.25, 0.25, 0.2745], ["In", 0.0, 0.5, 0.2745], ["In", 0.25, 0.75, 0.2745], ["In", 0.5, 0.0, 0.2745], ["In", 0.75, 0.25, 0.2745], ["In", 0.5, 0.5, 0.2745], ["In", 0.75, 0.75, 0.2745], ["As", 0.125, 0.375, 0.2288], ["As", 0.375, 0.125, 0.2288], ["As", 0.125, 0.875, 0.2288], ["As", 0.375, 0.625, 0.2288], ["As", 0.625, 0.375, 0.2288], ["As", 0.875, 0.125, 0.2288], ["As", 0.625, 0.875, 0.2288], ["As", 0.875, 0.625, 0.2288], ["In", 0.0, 0.25, 0.183], ["In", 0.25, 0.0, 0.183], ["In", 0.0, 0.75, 0.183], ["In", 0.25, 0.5, 0.183], ["In", 0.5, 0.25, 0.183], ["In", 0.75, 0.0, 0.183], ["In", 0.5, 0.75, 0.183], ["In", 0.75, 0.5, 0.183], ["As", 0.125, 0.125, 0.1373], ["As", 0.375, 0.375, 0.1373], ["As", 0.125, 0.625, 0.1373], ["As", 0.375, 0.875, 0.1373], ["As", 0.625, 0.125, 0.1373], ["As", 0.875, 0.375, 0.1373], ["As", 0.625, 0.625, 0.1373], ["As", 0.875, 0.875, 0.1373], ["In", 0.9915, 0.0052, 0.0916], ["In", 0.2437, 0.2554, 0.09], ["In", 0.0036, 0.4972, 0.0897], ["In", 0.2493, 0.7525, 0.0915], ["In", 0.5017, 0.9946, 0.0881], ["In", 0.7525, 0.2475, 0.0905], ["In", 0.5015, 0.5, 0.0914], ["In", 0.7486, 0.7506, 0.0891], ["As", 0.1197, 0.3729, 0.0415], ["As", 0.3677, 0.1216, 0.0467], ["As", 0.1088, 0.8709, 0.0482], ["As", 0.3767, 0.6266, 0.0476], ["As", 0.6314, 0.3777, 0.0462], ["As", 0.8703, 0.1235, 0.041], ["As", 0.6276, 0.867, 0.0383], ["As", 0.8714, 0.6197, 0.0435], ["In", 0.9943, 0.2376, 0.9904], ["In", 0.1999, 0.0208, 0.0042], ["In", 0.012, 0.7256, 0.9997], ["In", 0.2467, 0.5124, 0.001], ["In", 0.5055, 0.264, 0.9985], ["In", 0.7398, 0.0145, 0.9907], ["In", 0.4947, 0.7358, 0.9945], ["In", 0.7583, 0.4878, 0.9952], ["O", 0.4442, 0.0816, 0.6447], ["Sn", 0.1549, 0.5548, 0.6978], ["O", 0.6487, 0.5989, 0.4868], ["O", 0.4642, 0.9464, 0.565], ["La", 0.5685, 0.8349, 0.7672], ["Sn", 0.1815, 0.5085, 0.8861], ["O", 0.6716, 0.0111, 0.7653], ["O", 0.4572, 0.1118, 0.7659], ["La", 0.7713, 0.7264, 0.9237], ["O", 0.1581, 0.4301, 0.6599], ["O", 0.2487, 0.1935, 0.5881], ["O", 0.6246, 0.1209, 0.8598], ["O", 0.3103, 0.8563, 0.8648], ["O", 0.4179, 0.6579, 0.943], ["Sn", 0.2403, 0.5453, 0.5224], ["O", 0.4028, 0.2981, 0.8106], ["O", 0.202, 0.6771, 0.7419], ["Sn", 0.941, 0.9214, 0.5376], ["O", 0.4037, 0.409, 0.9776], ["O", 0.996, 0.7788, 0.7394], ["O", 0.8293, 0.2668, 0.906], ["O", 0.8621, 0.797, 0.669], ["Sn", 0.8576, 0.8595, 0.7341], ["Sn", 0.5015, 0.5018, 0.9444], ["Sn", 0.602, 0.6078, 0.5932], ["O", 0.2772, 0.8145, 0.6786], ["Sn", 0.2758, 0.139, 0.6465], ["O", 0.8554, 0.6179, 0.5166], ["Sn", 0.5999, 0.3471, 0.5731], ["O", 0.5004, 0.4891, 0.5744], ["O", 0.1526, 0.1717, 0.9822], ["La", 0.3641, 0.447, 0.6271], ["O", 0.0254, 0.5466, 0.9006], ["O", 0.8911, 0.3743, 0.9786], ["O", 0.1634, 0.6594, 0.9847], ["O", 0.4034, 0.1761, 0.957], ["Sn", 0.3733, 0.004, 0.8599], ["O", 0.9187, 0.9614, 0.7837], ["O", 0.1181, 0.1703, 0.6572], ["O", 0.1099, 0.5263, 0.8248], ["O", 0.8084, 0.6575, 0.8562], ["O", 0.8915, 0.1827, 0.8348], ["O", 0.6783, 0.1347, 0.6637], ["Sn", 0.9719, 0.1761, 0.888], ["O", 0.8309, 0.8987, 0.9571], ["Sn", 0.3136, 0.2968, 0.5459], ["O", 0.8437, 0.3911, 0.4807], ["O", 0.3871, 0.6373, 0.5162], ["O", 0.9413, 0.3536, 0.784], ["O", 0.5586, 0.2801, 0.7115], ["O", 0.7652, 0.8869, 0.867], ["O", 0.5996, 0.8063, 0.9064], ["O", 0.748, 0.5868, 0.7346], ["Sn", 0.0082, 0.6408, 0.5405], ["O", 0.2682, 0.9862, 0.6171], ["O", 0.4746, 0.9922, 0.9096], ["La", 0.2341, 0.774, 0.9388], ["O", 0.1677, 0.9343, 0.7563], ["O", 0.9588, 0.0986, 0.9403], ["O", 0.5914, 0.6625, 0.8113], ["O", 0.9081, 0.5041, 0.6532], ["La", 0.2042, 0.7529, 0.8141], ["O", 0.7212, 0.6768, 0.6295], ["O", 0.323, 0.4055, 0.495], ["O", 0.572, 0.7429, 0.5631], ["O", 0.3327, 0.1513, 0.8804], ["O", 0.5197, 0.8726, 0.4943], ["O", 0.498, 0.5173, 0.8849], ["Sn", 0.8939, 0.8685, 0.8322], ["Sn", 0.1011, 0.4163, 0.7799], ["O", 0.5947, 0.3319, 0.9445], ["O", 0.512, 0.5929, 0.6461], ["La", 0.9932, 0.3387, 0.6651], ["O", 0.8923, 0.4323, 0.859], ["O", 0.3578, 0.634, 0.807], ["O", 0.7891, 0.7928, 0.7868], ["O", 0.1093, 0.1732, 0.8534], ["Sn", 0.8015, 0.3221, 0.8267], ["Sn", 0.8615, 0.468, 0.7483], ["O", 0.3712, 0.276, 0.6616], ["O", 0.3189, 0.5772, 0.6825], ["O", 0.2526, 0.192, 0.5059], ["Sn", 0.9571, 0.5884, 0.8466], ["O", 0.694, 0.0726, 0.9282], ["Sn", 0.004, 0.0648, 0.6788], ["La", 0.2022, 0.0366, 0.546], ["Sn", 0.9077, 0.6586, 0.6445], ["Sn", 0.4111, 0.7162, 0.6681], ["O", 0.2586, 0.438, 0.5694], ["O", 0.6971, 0.8359, 0.7143], ["O", 0.2755, 0.0669, 0.8111], ["O", 0.8026, 0.8686, 0.5091], ["O", 0.0215, 0.786, 0.5116], ["O", 0.0269, 0.473, 0.7279], ["O", 0.9627, 0.7104, 0.5923], ["La", 0.5326, 0.4358, 0.8228], ["O", 0.5201, 0.9568, 0.8329], ["O", 0.3805, 0.8829, 0.9774], ["O", 0.1423, 0.9423, 0.9491], ["Sn", 0.6695, 0.2294, 0.9066], ["La", 0.1592, 0.8018, 0.6126], ["O", 0.6965, 0.9463, 0.6153], ["O", 0.3846, 0.869, 0.7687], ["O", 0.6463, 0.3548, 0.5152], ["Sn", 0.6983, 0.8269, 0.6551], ["Sn", 0.3199, 0.0088, 0.7555], ["O", 0.9086, 0.5853, 0.7886], ["O", 0.5235, 0.8432, 0.6589], ["O", 0.4726, 0.6914, 0.7239], ["Sn", 0.6299, 0.9637, 0.8866], ["O", 0.0615, 0.9356, 0.5778], ["O", 0.2426, 0.6568, 0.8783], ["Sn", 0.7713, 0.0971, 0.6142], ["O", 0.012, 0.7495, 0.838], ["La", 0.6507, 0.9748, 0.5375], ["O", 0.2481, 0.3699, 0.8682], ["La", 0.6216, 0.4679, 0.7002], ["Sn", 0.2625, 0.2332, 0.8351], ["Sn", 0.7472, 0.633, 0.7981], ["O", 0.616, 0.5926, 0.9718], ["O", 0.2913, 0.1115, 0.7103], ["O", 0.2768, 0.8579, 0.524], ["O", 0.9792, 0.9701, 0.8718], ["O", 0.2214, 0.4641, 0.9407], ["Sn", 0.4296, 0.7929, 0.5363], ["O", 0.5796, 0.3612, 0.635], ["Sn", 0.453, 0.026, 0.9687], ["La", 0.0423, 0.1062, 0.7897], ["O", 0.1671, 0.6532, 0.5618], ["La", 0.3762, 0.2845, 0.7401], ["O", 0.9822, 0.1705, 0.7252], ["O", 0.9019, 0.156, 0.6424], ["O", 0.6708, 0.1936, 0.5828], ["La", 0.461, 0.7039, 0.8707], ["O", 0.8626, 0.9969, 0.7009], ["O", 0.7309, 0.4554, 0.7951], ["O", 0.0787, 0.6803, 0.6683], ["Sn", 0.5907, 0.1082, 0.801], ["O", 0.5813, 0.0917, 0.9957], ["O", 0.2384, 0.4661, 0.7466], ["O", 0.473, 0.4663, 0.749], ["O", 0.1777, 0.2726, 0.7831], ["O", 0.6623, 0.338, 0.8605], ["La", 0.2522, 0.2727, 0.9369], ["O", 0.6947, 0.2351, 0.7876], ["O", 0.8114, 0.5404, 0.9365], ["O", 0.6336, 0.1014, 0.4841], ["Sn", 0.3616, 0.5908, 0.7498], ["Sn", 0.9809, 0.9358, 0.9321], ["O", 0.8027, 0.3596, 0.7095], ["O", 0.8361, 0.0328, 0.5629], ["Sn", 0.912, 0.4176, 0.9205], ["O", 0.9951, 0.7707, 0.9378], ["O", 0.1702, 0.6188, 0.4754], ["O", 0.0322, 0.0213, 0.5027], ["O", 0.0811, 0.9245, 0.6704], ["Sn", 0.4245, 0.93, 0.621], ["O", 0.4545, 0.2719, 0.5719], ["Sn", 0.5366, 0.2141, 0.657], ["O", 0.3657, 0.7709, 0.6082], ["O", 0.715, 0.4884, 0.5738], ["Sn", 0.136, 0.819, 0.713], ["La", 0.7668, 0.162, 0.7257], ["O", 0.0389, 0.3063, 0.9194], ["Sn", 0.7497, 0.4892, 0.5135], ["O", 0.0562, 0.491, 0.5216]]}, "definitions": "The barrier for holes is the channel's valence edge less the insulator's, and that for electrons is the insulator's conduction edge less the channel's. By our own rule, the glass's valence edge passes over one filled level for every 20 anions, which in oxides usually puts it 0.2 to 0.7 eV under the highest, and with nitrogen can put it further. Its conduction edge passes over up to as many empty levels that are spread over fewer than ten atoms.", "run_times": ["r²SCAN and HSE06 on the channel's crystal in our DFT code (8 atoms): 52 s on 16 vCPUs (AMD EPYC).", "melt, quench and vibrations of the glass with PET-MAD, 6 runs (114 atoms): 973 to 2,774 s each on 4 vCPUs (AMD EPYC, Intel Xeon).", "r²SCAN relaxation of the glass in our DFT code, 6 runs (114 atoms): 178 to 932 s each on 16 vCPUs (AMD EPYC, Intel Xeon).", "levels of the glass in our DFT code, once with HSE06 and twice with dielectric-dependent PBE0, 6 runs (114 atoms): 423 to 770 s each on 16 vCPUs (AMD EPYC, Intel Xeon).", "melt and quench of the insulator on the channel with PET-MAD, 10 runs (254 atoms): 618 to 1,556 s each on 16 vCPUs (AMD EPYC, Intel Xeon).", "r²SCAN relaxation of the stack in our DFT code, 10 runs (254 atoms): 526 to 1,559 s each on 16 vCPUs (AMD EPYC, Intel Xeon)."]}